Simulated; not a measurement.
{"formula": "SrAu4Sn", "space_group": "C2/m", "property": "Mössbauer parameters", "of": {"nucleus": "197Au"}, "method": {"name": "r²SCAN", "program": "dft", "known_error": "Those of linear gold(I) were 11 to 38% too small, and those of square-planar gold(III) up to 1.9 mm/s off, most of all where the measured one is near zero."}, "notes": ["Spin–orbit coupling is left out, which can move the gradients at and beside Au and Sn. In our tests it moved some heavy elements' by next to nothing, and Bi's in Bi₂Se₃ by over half.", "Where the asymmetry is near 1, the signs and Vzz's axis say little.", "The line was fitted to shifts from −1.47 to +2.45 mm/s, so one outside that range may be further off."], "structure": {"cell": {"a": 10.696, "b": 7.837, "c": 6.885, "beta": 106.78}, "sites": [["Sr", "4i", 0.1619, 0, 0.7641], ["Au", "4g", 0, 0.25, 0], ["Au", "4i", 0.1519, 0, 0.2552], ["Au", "8j", 0.1212, 0.3093, 0.4269], ["Sn", "4i", 0.4023, 0, 0.2214]], "relaxed_in": "r²SCAN", "starting_structure": "a calculated one from the Alexandria database"}, "values": {"sites": {"Au1": {"isomer_shift_mm_per_s": null, "quadrupole_splitting_mm_per_s": -2.05, "Vzz_1e21_V_per_m2": -17.4, "asymmetry": 0.83, "Vzz_axis": "towards a neighbouring Au"}, "Au2": {"isomer_shift_mm_per_s": null, "quadrupole_splitting_mm_per_s": -1.88, "Vzz_1e21_V_per_m2": -16.0, "asymmetry": 0.82, "Vzz_axis": "along b"}, "Au3": {"isomer_shift_mm_per_s": null, "quadrupole_splitting_mm_per_s": 2.34, "Vzz_1e21_V_per_m2": 22.0, "asymmetry": 0.15, "Vzz_axis": "at 80° to its shortest bond (to Au)"}}}, "ground_state": {"method": "r²SCAN", "program": "dft", "energy_above_hull_meV_per_atom": 60, "magnetic_order": "none"}, "notes_on_the_results": {"notes": ["The parameters are for atoms at rest. Velocities are for the γ ray of 77.3 keV. The splitting has the sign of eQVzz, for the ground level's tabulated quadrupole moment Q of +547 mb (Stone, IAEA, INDC(NDS)-0833, 2021). A site's number counts its element's sites in the structure's order.", "At Au1 the isomer shift comes out as +2.56 mm/s.", "At Au2 the isomer shift comes out as +1.95 mm/s.", "At Au3 the isomer shift comes out as +2.40 mm/s.", "By Löwdin's projections in the DFT code, Au1's d orbitals hold 9.72 electrons, and dxy + dx²−y² − (dxz + dyz)/2 − dz² is +0.01, with z along the axis of Vzz; Au2's d orbitals hold 9.71 electrons, and dxy + dx²−y² − (dxz + dyz)/2 − dz² is −0.01, with z along the axis of Vzz; Au3's d orbitals hold 9.70 electrons, and dxy + dx²−y² − (dxz + dyz)/2 − dz² is −0.04, with z along the axis of Vzz. These counts move charge from anions to cations, so they compare only between sites with like neighbours, and to about 0.03 electron. A positive imbalance makes Vzz more positive, but uneven p orbitals, which aren't counted, often outweigh it.", "The isomer shift is against a source in Pt, from the density at the nucleus by a straight line that is fitted to the measured shifts of 12 sites. It misses those by nearly a fifth of their range, so the shift isn't given as a value."]}, "run_times": {"this_property": ["r²SCAN single point with electric field gradients (12 atoms, 768 k-points): 32 s on 16 vCPUs (Intel Xeon).", "r²SCAN single point with electric field gradients on a coarser k-mesh as a check (12 atoms, 384 k-points): 2.0 min on 4 vCPUs (Intel Xeon).", "r²SCAN single point (12 atoms, 384 k-points): 58 s on 16 vCPUs (Intel Xeon).", "Together these used 32 vCPU-minutes."]}}